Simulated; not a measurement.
{"fragment": "CHCCHCHC", "formula": "C5H3", "face": "Ir(111)", "about": "Part of a network of reactions for the thermal atomic layer deposition of Ir on itself. The slab was cut from the crystal at rev-vdW-DF2's lattice (a = 3.859 Å), and is 11.1 Å thick, with its lowest 67% of atoms held. In rev-vdW-DF2's tests of this slab with Cl, CO and an adatom, a finer k-mesh than the energies' moved an energy of adsorption by up to 0.02 eV (1.0%), a wider cell (where the site was the same) by 0.05 eV (2.3%), and more held layers by 0.06 eV (2.9%), where the percentages are of those energies' mean size.", "method": "Plane-wave PAW DFT. rev-vdW-DF2 made the structures and vibrations, from starts that learned potentials proposed, and r²SCAN+rVV10, optB88-vdW and RPBE are single points on those structures. optB88-vdW is close kin to rev-vdW-DF2, so their agreement shows little, and RPBE has no dispersion, so it binds large fragments too weakly. A star marks what is adsorbed. Each fragment is alone in its cell on a clean face, where a film that grows is crowded and rough. Energies are electronic, with no zero-point energy unless they say so. The slab is Ir96, with its lowest 64 atoms held, in a cell of 1.03 nm² by 27.5 Å, with a dipole correction. Its k-mesh is 2×2 shifted for structures and 3×3 shifted for energies, which are extrapolated from a Gaussian smearing of 0.2 eV. Each energy had a search for lower electronic states. rev-vdW-DF2's also tested for a magnet, and the other methods have spin only where it found one. Free molecules and solids were relaxed in rev-vdW-DF2 too, in cells and meshes of their own, and each method has one cutoff for them and the slab. Atoms count as bonded within 1.22 times the sum of their covalent radii plus 0.1 Å, and hollows of different stacking aren't told apart. Wavenumbers are with the slab held still, so by the reduced mass the stretch of a bond to one of its atoms is too low, by up to about half where that atom is much the lighter.", "search": "The learned potential PET-MAD relaxed 112 starts, which were made by docking it at random sites. It then tried 96 changes to the lowest. Another learned potential relaxed 144 more starts. DFT relaxed 5 of the proposed structures.", "known_errors": ["Against 9 binding energies of H, O and small molecules on Ru, Rh and Ir, derived from measurements, the mean absolute error was 0.33 eV (29% of the mean size) in rev-vdW-DF2, 0.49 (43%) in r²SCAN+rVV10, 0.33 (29%) in optB88-vdW and 0.29 (25%) in RPBE. In rev-vdW-DF2, all of them were too strong. RPBE's error is mostly that of NH₃ and two alkanes, which it binds too weakly or not at all. In rev-vdW-DF2, 7 differences between them of over 0.2 eV (0.61 on average) were 25% off, and 100% had the right sign. So rev-vdW-DF2 missed our pass mark (0.2 eV and 25%, with differences under 50% off and 85% right in sign). Trends between faces are barely tested. No measured case had a halogen, a precursor or a large ligand, or was on Mo or a compound.", "A random 75 early fragments were searched again, about three times as hard and from another seed. In rev-vdW-DF2 that found a state over 0.1 eV lower (3% of a mean formation energy) in 6 of them, by at most 0.8 eV. The larger ones among them had had about 50 to 65 starts on PET-MAD, where later ones have 112."], "first_starts_that_became_something_else_on_PET-MAD": {"cyclo[CCHCCHCH]*": 3, "cyclo[CCH(CCH)CH]*": 1}, "formation_energy_eV": {"reaction": "5 CH4(g) → CHCCHCHC* + 8.5 H2(g)", "rev-vdW-DF2": 4.63, "r²SCAN+rVV10": 5.15, "optB88-vdW": 4.75, "RPBE": 6.29, "range": "1.66 eV, 32% of their mean size (0.52 eV without RPBE)", "signs": "agree"}, "in_rev-vdW-DF2": {"bonded": "C to 3 Ir; C to 1 Ir; C to 2 Ir", "bonds_to_the_slab_Å": {"C1–Ir(s)": [2.01, 2.02, 2.07], "C6–Ir(s)": [2.0], "C7–Ir(s)": [2.13, 2.13]}, "own_bonds_Å": {"C1–C2": 1.44, "C2–H3": 1.09, "C2–C4": 1.38, "C4–H5": 1.09, "C4–C6": 1.42, "C6–C7": 1.4, "C7–H8": 1.1}, "bader_charge_e": -0.5, "bader_charges_e": {"C1": -0.37, "C2": 0.01, "H3": 0.07, "C4": 0.02, "H5": 0.05, "C6": -0.13, "C7": -0.22, "H8": 0.07}, "work_function_eV": {"clean": 5.75, "with_it": 4.87}, "d_band_centre_of_the_bonded_atoms_when_clean_eV": -2.13, "largest_move_of_a_slab_atom_Å": 0.11, "wavenumbers_cm-1": "98 206 271 311 414 449 464 514 564 607 737 753 796 895 1003 1066 1111 1133 1289 1406 1419 3014 3070 3094", "poses_and_their_eV_above_it_on_the_structures_mesh": [["C to 3 Ir; C to 1 Ir; C to 2 Ir", 0.0], ["C to 3 Ir; C to 1 Ir; C to 2 Ir", 0.05], ["C to 3 Ir; C to 2 Ir (×2)", 0.16], ["C to 3 Ir; C to 1 Ir (×2); C to 2 Ir (×2)", 0.22]], "structure_Å": "C1 0.00 0.00 1.32; C2 0.01 0.28 2.73; H3 0.01 -0.52 3.47; C4 0.01 1.62 3.05; H5 0.02 2.00 4.07; C6 0.00 2.50 1.92; C7 -0.02 3.89 1.73; H8 -0.02 4.62 2.55; Ir(s) -1.42 -0.72 0.08; Ir(s) 1.40 -0.73 0.08; Ir(s) -0.02 1.67 0.10; Ir(s) -1.37 4.07 0.10; Ir(s) 1.35 4.06 0.10"}, "run_times": ["a search for a fragment's poses with the learned potential PET-MAD (104 atoms): 664 s on 16 vCPUs (AMD EPYC).", "relaxations with a learned potential, and not DFT (104 atoms): 19 s on one shared H100.", "rev-vdW-DF2 relaxation of a slab, 6 runs (96 to 104 atoms): 58 to 338 s each on 16 vCPUs (AMD EPYC, Intel Xeon).", "rev-vdW-DF2 single point on a slab, with a search for lower electronic states, 3 runs (96 to 104 atoms): 30 to 641 s each on 16 vCPUs (AMD EPYC).", "r²SCAN+rVV10 single point on a slab, with a search for lower electronic states, 2 runs (96 to 104 atoms): 206 to 391 s each on 16 vCPUs (AMD EPYC).", "optB88-vdW single point on a slab, with a search for lower electronic states, 2 runs (96 to 104 atoms): 52 to 107 s each on 16 vCPUs (AMD EPYC).", "RPBE single point on a slab, with a search for lower electronic states, 2 runs (96 to 104 atoms): 39 to 87 s each on 16 vCPUs (AMD EPYC).", "rev-vdW-DF2 force constants of an adsorbate by finite differences in the DFT code, 2 runs (104 atoms): 762 to 1,143 s each on 16 vCPUs (AMD EPYC)."]}